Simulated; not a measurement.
{"formula": "Sr3GeBr2", "space_group": "Immm", "property": "effective masses", "method": {"name": "r²SCAN+rVV10 without spin–orbit coupling or phonons, as the bare bands' conductivity masses, averaged over each edge's carriers at 300 K", "program": "The DFT code and BoltzTraP2 26.3.1"}, "notes": ["A carrier's mass is the harmonic mean over directions.", "The distance to the next band is the least at one k-point, among the states within 0.1 eV of the edge.", "Coordinates of k are in the reciprocal axes of the conventional cell."], "caution": "Some of these results are doubtful; see the notes after them.", "values": {"electron_mass_mₑ": 0.36, "electron_masses_by_direction_mₑ": {"along a": 0.22, "along c": 0.37, "along b": 0.84}, "electron_density_of_states_mass_mₑ": 0.45, "effective_density_of_conduction_states_at_300_K_per_cm3": 7.6e+18, "conduction_bottom_at": "zone-boundary point k = (0, 0, 1)", "distance_to_the_next_conduction_band_eV": 0.72, "hole_mass_mₑ": 0.37, "hole_masses_by_direction_mₑ": {"along a": 0.14, "along b": 1.4, "along c": 3.0}, "hole_density_of_states_mass_mₑ": 0.7, "effective_density_of_valence_states_at_300_K_per_cm3": 1.5e+19, "valence_top_at": "Γ", "distance_to_the_next_valence_band_eV": 0.64}, "structure": {"cell": {"a": 4.597, "b": 6.265, "c": 13.865}, "sites": [["Sr", "2a", 0, 0, 0], ["Sr", "4i", 0, 0, 0.3549], ["Ge", "2d", 0.5, 0, 0.5], ["Br", "4j", 0.5, 0, 0.1774]], "relaxed_in": "r²SCAN+rVV10", "starting_structure": "a calculated one, made by putting other elements into a structure from the Materials Project or the Crystallography Open Database and relaxing it with the learned potential PET-OMat"}, "ground_state": {"method": "r²SCAN+rVV10", "program": "dft", "energy_above_hull_meV_per_atom": 0, "magnetic_order": "none"}, "notes_on_the_results": {"notes": ["The gap of these bands, 0.17 eV, is well under HSE06's with spin–orbit coupling, 0.46, so a light band's mass is probably too light.", "The remaining notes are on the crystal's structure and ground state.", "In r²SCAN+rVV10, a gap as narrow as this crystal's is often half the real one, or less."], "on_the_method": {"known_error": "These bands' gap is far from HSE06's, which our tests don't cover, and a light band's mass can then be off by a factor of two or more."}}, "run_times": {"this_property": ["r²SCAN+rVV10 single point with band energies (6 atoms, 135 k-points, bands at 50 k-points): 6 s on 4 vCPUs (AMD EPYC).", "r²SCAN+rVV10 single point with band energies, 5 runs (6 atoms, 135 k-points): from 4 s (bands at 181 k-points) to 8 s (bands at 320 k-points) on 16 vCPUs, summing to 30 s.", "BoltzTraP2, band interpolation and Boltzmann transport (6 atoms, 3 bands, 707 irreducible k-points): 18 s on 4 vCPUs (AMD EPYC).", "Together these used 9.6 vCPU-minutes."]}}